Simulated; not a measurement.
{"formula": "Ba4Pd3Zn", "space_group": "Pmm2", "property": "relaxed structure and formation energy", "method": {"name": "r²SCAN", "program": "dft", "known_error": "On alloys and other crystals with few anions or none in our tests, it missed measured formation enthalpies by 0.05 eV per atom and volumes by 1.5% on average. Its competing phases and elements may have used any of our builds. Put on one zero, their energies agreed within 0.13 meV per atom in nine of ten, but about one magnetic run in fifty ended in another state."}, "notes": ["A learned potential took the relaxation's first steps, and DFT finished it. No distortion of lower symmetry was looked for, except any that an order of spins or orbitals brings, so the crystal may be unstable against one.", "The hull is built from a list of measured and predicted phases of these elements, in the same method. Most of those were relaxed by a learned potential and then loosely by DFT, which in a few left the potential's cell as it was.", "In our tests the cohesive energies of 22 transition metals missed by 0.4 eV per atom on average, and a compound carries its elements' errors in proportion.", "The states at the Fermi level are averaged over about 0.1 eV.", "A label such as Ba1 counts that element's sites, in the structure's order.", "The formation energy is relative to bcc Ba, fcc Pd (ferromagnetic in r²SCAN, unlike the real metal; the moments lower that metal by about 10 meV per Pd atom) and hcp Zn.", "Our list of phases has no other structure of this formula, so none was compared."], "values": {"formation_energy_eV_per_atom": -0.491, "energy_above_hull_meV_per_atom": 31, "cohesive_energy_eV_per_atom": 3.23, "band_gap_eV": 0.0, "states_at_fermi_level_per_eV_per_atom": 0.57, "unenhanced_sommerfeld_coefficient_mJ_per_K2_per_mol_of_atoms": 1.34, "density_g_per_cm3": 6.04, "volume_Å3_per_atom": 32.1, "magnetic_order": "none", "dimensions_of_bonding": 3, "is_polar": true, "nearest_neighbours_Å": {"Pd–Zn": 2.63, "Pd–Pd": 2.92, "Ba–Pd": 3.24, "Ba–Zn": 3.33}, "neighbours": {"Ba1": "3 Pd (2 at 3.24 and 1 at 3.51 Å), 4 Zn at 3.43 Å and 6 Ba (2 at 4.27 and 4 at 4.29 Å)", "Ba2": "2 Zn at 3.33 Å, 5 Pd (1 at 3.36 and 4 at 3.48 Å) and 6 Ba (4 at 4.20 and 2 at 4.27 Å)", "Ba3": "7 Pd (4 at 3.32, 2 at 3.33 and 1 at 3.91 Å) and 6 Ba (2 at 3.92 and 4 at 4.20 Å)", "Ba4": "6 Pd (4 at 3.32 and 2 at 3.34 Å), 6 Ba (2 at 3.92 and 4 at 4.29 Å) and 1 Zn at 3.92 Å", "Pd1 and Pd2": "2 Pd at 2.92 Å (106° apart) and 7 Ba at 3.32 to 3.51 Å", "Pd3": "2 Zn at 2.63 Å (125° apart) and 7 Ba (2 at 3.24, 4 at 3.48 and 1 at 3.91 Å)", "Zn": "2 Pd at 2.63 Å (125° apart) and 7 Ba (2 at 3.33, 4 at 3.43 and 1 at 3.92 Å)"}, "lowest_mixture_of_other_formulas": [{"formula": "BaPd", "space_group": "P6_3/mmc", "share_of_atoms": 0.5, "formation_energy_eV_per_atom": -0.589, "structure_is_from": "the Materials Project"}, {"formula": "Ba2PdZn", "space_group": "R3m", "share_of_atoms": 0.5, "formation_energy_eV_per_atom": -0.456, "structure_is_from": "OQMD"}], "energy_above_that_mixture_meV_per_atom": 31}, "structure": {"cell": {"a": 4.516, "b": 4.667, "c": 12.186}, "sites": [["Ba", "1a", 0, 0, 0], ["Ba", "1b", 0, 0.5, 0.2931], ["Ba", "1c", 0.5, 0, 0.5118], ["Ba", "1d", 0.5, 0.5, 0.77], ["Pd", "1a", 0, 0, 0.7122], ["Pd", "1b", 0, 0.5, 0.5684], ["Pd", "1c", 0.5, 0, 0.1911], ["Zn", "1d", 0.5, 0.5, 0.0919]], "relaxed_in": "r²SCAN", "before_relaxation": {"source": "a calculated one from the Alexandria database", "space_group": "Pmm2", "cell": {"a": 4.569, "b": 4.678, "c": 12.301}, "sites": [["Ba", "1a", 0, 0, 0], ["Ba", "1b", 0, 0.5, 0.2925], ["Ba", "1c", 0.5, 0, 0.5106], ["Ba", "1d", 0.5, 0.5, 0.772], ["Pd", "1a", 0, 0, 0.7132], ["Pd", "1b", 0, 0.5, 0.5697], ["Pd", "1c", 0.5, 0, 0.1945], ["Zn", "1d", 0.5, 0.5, 0.0904]]}}, "notes_on_the_results": {"notes": ["No lower state came from starting with parallel or opposed spins."]}, "run_times": {"relaxation_and_ground_state": ["The learned potential PET-MAD, first guess at the structure, which DFT may not use (8 atoms): 14 s on 4 vCPUs (AMD EPYC).", "r²SCAN single point, 9 runs (8 atoms): from 15 s (128 k-points, light settings) to 44 s (128 k-points, spin-polarised, light settings) on 4 vCPUs (AMD EPYC), summing to 4.6 min.", "r²SCAN single point, 2 runs (16 atoms, 64 k-points, spin-polarised, light settings): 22 to 33 s each on 16 vCPUs (AMD EPYC).", "r²SCAN relaxation (8 atoms, 168 k-points, 5 steps): 15 s on 16 vCPUs (AMD EPYC).", "r²SCAN single point with band energies (8 atoms, 196 k-points, bands at 177 k-points): 16 s on 16 vCPUs (AMD EPYC).", "Together these used 42 vCPU-minutes."]}}